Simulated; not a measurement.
{"formula": "Rb2Y2US6", "space_group": "C2/m", "property": "electric field gradients and quadrupole couplings", "method": {"name": "r²SCAN+rVV10", "program": "dft", "known_error": "In our tests on 74 crystals, none a known magnet or with a U, 83 quadrupole couplings lay typically 10% from the measured ones, but small ones can be far off, and in four salts with nearly degenerate d orbitals Fe's Mössbauer splittings were mostly 1.6 to 3 times too large."}, "notes": ["The gradients are for atoms at rest. Vzz is the tensor's principal value of largest size. A coupling is the size of eQVzz/h, for the isotope's tabulated quadrupole moment Q (Stone, IAEA, INDC(NDS)-0833, 2021). A site's number counts its element's sites in the structure's order.", "Spin–orbit coupling is left out, which can move the gradients at and beside U. In our tests it moved some heavy elements' by next to nothing, and Bi's in Bi₂Se₃ by over half.", "The remaining notes are on the crystal's structure and ground state.", "A partly filled 5f shell has several states in r²SCAN, and a calculation can end in one that is up to 0.1 eV per atom above the lowest, with another gap and another ranking of the magnetic orders.", "The ground state's moments on uranium are the spins alone, without the orbital moments that spin–orbit coupling brings. The real moments on uranium, and their order, may be quite different, or they may vanish.", "r²SCAN puts the filled 5f levels of uranium too high and the empty ones too low, so the real gap may be much wider than r²SCAN's.", "With spin–orbit coupling a gap in r²SCAN+rVV10 is usually too narrow, so it needn't be nearer the real one than the gap without.", "r²SCAN+rVV10 can choose the wrong magnetic order, or give one to a crystal that really has none."], "caution": "The crystal's structure or ground state is in some doubt; see the notes after the results.", "structure": {"cell": {"a": 6.949, "b": 12.067, "c": 8.085, "beta": 106.91}, "sites": [["Rb", "4g", 0, 0.1683, 0], ["Y", "4h", 0, 0.3335, 0.5], ["U", "2c", 0, 0, 0.5], ["S", "4i", 0.265, 0, 0.3114], ["S", "8j", 0.228, 0.166, 0.689]], "relaxed_in": "r²SCAN+rVV10", "starting_structure": "a calculated one from the Alexandria database"}, "values": {"sites": {"Rb": {"Vzz_1e21_V_per_m2": -5.43, "asymmetry": 0.05, "Vzz_axis": "at 43° to its shortest bond (to S)", "isotope": "87Rb", "quadrupole_coupling_size_MHz": 17.5, "highest_NQR_line_MHz": 8.76}, "Y": {"Vzz_1e21_V_per_m2": 2.59, "asymmetry": 0.13}, "U": {"Vzz_1e21_V_per_m2": null}, "S1": {"Vzz_1e21_V_per_m2": -0.92, "asymmetry": 0.31, "isotope": "33S", "quadrupole_coupling_size_MHz": 1.55, "highest_NQR_line_MHz": 0.787}, "S2": {"Vzz_1e21_V_per_m2": -0.68, "asymmetry": 0.59, "isotope": "33S", "quadrupole_coupling_size_MHz": 1.13, "highest_NQR_line_MHz": 0.599}}}, "ground_state": {"method": "r²SCAN+rVV10", "program": "dft", "energy_above_hull_meV_per_atom": 7, "magnetic_order": "antiferromagnetic"}, "notes_on_the_results": {"notes": ["In 10²¹ V/m², Vzz comes out as +10.6 (asymmetry 0.43) at U. That isn't given as a value, since the f shell may be partly filled, and this calculation can't be relied on for which of its orbitals are filled.", "The gradients are those of the magnetic state, whose order, uneven filling of the orbitals or slight distortion can give a site a gradient or an asymmetry that the structure's symmetry forbids. Where it makes a site's atoms differ, the largest is given. Vzz runs from −0.68 to +0.57 at S2. An NQR line leaves out the hyperfine field of that order, which would split it.", "The remaining notes are on the crystal's structure and ground state.", "In its magnetic order, a distortion strains the crystal by up to 0.3%, which is averaged out in the structure that is given."]}, "run_times": {"this_property": ["r²SCAN+rVV10 single point with electric field gradients (22 atoms, 72 k-points, spin-polarised): 13 min on 16 vCPUs (Intel Xeon)."]}}